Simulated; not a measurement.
{"formula": "NbMnRuRh", "space_group": "F-43m", "property": "magnetocrystalline anisotropy and orbital moments", "method": {"name": "r²SCAN with spin–orbit coupling, by second variation with a local stand-in for r²SCAN's exchange–correlation kernel in the spins' response", "program": "dft", "known_error": "We haven't tested its orbital moments against measurements."}, "notes": ["Orbital moments are means over a site's atoms, within atomic spheres, in second variation, and positive where parallel to the atom's spin.", "The finest k-mesh has 729 points, with 46 empty bands and a smearing of 0.1 eV.", "The remaining notes are on the crystal's structure and ground state.", "r²SCAN can give a metal moments that are too large, or that the real one lacks, and can choose the wrong order."], "structure": {"cell": {"a": 6.206}, "sites": [["Nb", "4a", 0, 0, 0], ["Mn", "4b", 0.5, 0.5, 0.5], ["Ru", "4c", 0.25, 0.25, 0.25], ["Rh", "4d", 0.75, 0.75, 0.75]], "relaxed_in": "r²SCAN", "starting_structure": "a calculated one from the Alexandria database"}, "values": {"anisotropy_constant_MJ_per_m3": null, "spin_magnetisation_T": 0.96, "orbital_moments_μB": {"spins along a": {"Mn": 0.01, "Ru": 0.006, "Rh": 0.024}}}, "ground_state": {"method": "r²SCAN", "program": "dft", "energy_above_hull_meV_per_atom": 0, "magnetic_order": "ferromagnetic"}, "notes_on_the_results": {"notes": ["Spin–orbit coupling is added to the collinear state by second variation. In r²SCAN the spin moments within atomic spheres are Mn 3.98, Ru 0.46, Rh 0.46 μB.", "The crystal and its order are cubic, so to second order in the coupling no direction is favoured. The fourth-order constant that is left isn't calculated. In a metal it is usually some hundredths of a MJ/m³, but can be much more where an atom has a large orbital moment."]}, "run_times": {"this_property": ["r²SCAN single point with force-theorem magnetic anisotropy (4 atoms, 9×9×9 k-mesh, spin-polarised): 25 s on 4 vCPUs (AMD EPYC)."]}}